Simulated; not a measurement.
{"formula": "AcNiSn2", "space_group": "Cmcm", "property": "optical response and colour of a metal", "method": {"name": "r²SCAN", "program": "dft", "known_error": "In our tests on 21 metals, its reflectance near 633 nm missed the measured one by 4 percentage points in the median, but by 19 to 28 in copper, TiN and AuAl₂, and in an earlier test by 38 in VN."}, "notes": ["The spectrum is that of independent particles, without local fields or spin–orbit coupling. The free electrons' damping isn't calculated, but taken as 0.1 eV. The transitions between bands are smeared by 0.1 eV, and their lifetimes, which would smooth peaks and dips, are left out.", "A reflectance is a flat surface's at normal incidence, and the colour is that of its mirror reflection in daylight. They and ε are means over polarisations. The film is free-standing and has that mean ε, and the sunlight is AM1.5G. The sphere is far smaller than the wavelength, and a value for a range is a mean over photon energy.", "The lowest plasmon is taken as the first energy at which ε₁ rises through zero with an ε₂ under 2, or under 5 if that zero is sharp. The strongest peak of energy loss can lie far higher. Over 8 eV ε₁ often grazes zero, so the plasmon can be many eV wide, and another zero could have counted. Its energy hasn't been tested against measurement."], "values": {"unscreened_plasma_energy_of_free_electrons_eV": 3.99, "least_unscreened_plasma_energy_over_polarisations_eV": 3.31, "polarisation_of_plasmon_and_onset": "along c", "lowest_plasmon_eV": 12.64, "interband_onset_eV": null, "reflectance_percent": {"450 nm": 46, "550 nm": 46, "633 nm": 49, "650 nm": 48}, "permittivity_at_633_nm": {"ε1": 3.0, "ε2": 18}, "interband_ε2": {"0.5 eV": 37, "0.75 eV": 23, "1 eV": 20, "1.25 eV": 20, "1.5 eV": 20, "2 eV": 17, "3 eV": 15, "5 eV": 9.9}, "colour_CIELAB": {"L*": 74, "a*": 2, "b*": 1, "C*": 2}, "sunlight_absorbed_by_an_opaque_piece_percent": 48, "daylight_through_a_10_nm_film_percent": 28, "width_of_hyperbolic_range_eV": 0.0, "absorption_of_a_small_sphere_in_water_um2_per_um3": {"400 to 700 nm": 15, "700 to 1350 nm": 6.8}, "mean_interband_ε2_from_800_to_2500_nm": 23}, "structure": {"cell": {"a": 4.641, "b": 18.583, "c": 4.626}, "sites": [["Ac", "4c", 0, 0.1097, 0.25], ["Ni", "4c", 0, 0.3165, 0.25], ["Sn", "4c", 0, 0.4528, 0.25], ["Sn", "4c", 0, 0.7496, 0.25]], "relaxed_in": "r²SCAN", "starting_structure": "a guess, made by putting other elements into another crystal's structure, and relaxing or resizing it with learned potentials"}, "ground_state": {"method": "r²SCAN", "program": "dft", "energy_above_hull_meV_per_atom": 0, "magnetic_order": "none"}, "notes_on_the_results": {"notes": ["The free electrons' plasma energy is 3.99 eV (4.2 along a, 3.3 along b and 4.3 along c). The plasmon is given for light polarised along c, where the crystal conducts best. That polarisation's ε₁ first rises through zero at 0.95 eV, but with an ε₂ of 24 that is too damped to count as a plasmon. The lowest zero that is sharp, or has little loss, is the plasmon at 12.64 eV.", "For light polarised along c, the ε₂ of the transitions between bands is already over 1 at 0.3 eV, the lowest energy that is looked at, so no onset is given. A clear window, in which it stays under 1 just above the plasmon, is looked for only where the plasmon lies under 5 eV.", "At 633 nm, depending on the polarisation, it reflects 43% along a, 51% along b and 52% along c, a contrast of 9 points.", "The absorption of a small sphere of it in water has no strong, clear peak between 0.5 and 5 eV, but rises to 54 μm² per μm³ by 5 eV. The sphere's plasmon needs ε₁ near −3.5 and a small ε₂.", "From 3.04 eV to 3.65 eV, ε₁ is negative for one polarisation and positive for another, and that is the widest of several such stretches. But to count as hyperbolic it has to be larger in size than ε₂ in both, and no such range is 0.05 eV wide. Within that stretch it comes nearest at 3.34 eV, where ε is 1.5 + 13i along a, −1.9 + 13i along b and 2.2 + 16i along c."]}, "run_times": {"this_property": ["r²SCAN single point with independent-particle optics (8 atoms, 320 k-points, 90 empty bands, k·p interpolation between the k-points): 59 min on 4 vCPUs (Intel Xeon)."]}}